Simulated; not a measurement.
{"formula": "LaPuBr6", "space_group": "R-3", "property": "effective masses", "method": {"name": "r²SCAN+rVV10 without spin–orbit coupling or phonons, as the bare bands' conductivity masses, averaged over each edge's carriers at 300 K", "program": "The DFT code and BoltzTraP2 26.3.1"}, "notes": ["A carrier's mass is the harmonic mean over directions.", "The distance to the next band is the least at one k-point, among the states within 0.1 eV of the edge.", "The masses are averaged over magnetic domains.", "A density-of-states mass is that of one band with both spins which would hold as many carriers.", "The moments are held in their order, which a real crystal may have lost at 300 K. Another order, even of nearly the same energy, can halve or double a heavy mass.", "Values are capped at 50 mₑ. A heavier mass is only rough, and the interpolation's noise can make it far too light.", "In reality an actinide's 5f bands are much changed by spin–orbit coupling and by correlation, which are left out, so the figures for any edge that is made of them are only a rough guide.", "Coordinates of k are in the reciprocal axes of the conventional cell.", "The remaining notes are on the crystal's structure and ground state.", "A partly filled 5f shell has several states in r²SCAN, and a calculation can end in one that is up to 0.1 eV per atom above the lowest, with another gap and another ranking of the magnetic orders.", "r²SCAN puts the filled 5f levels of plutonium too high and the empty ones too low, so the real gap may be much wider than r²SCAN's, as it was by 1.5 to 2 eV in our tests of three dioxides.", "With spin–orbit coupling a gap in r²SCAN+rVV10 is usually too narrow, so it needn't be nearer the real one than the gap without.", "r²SCAN+rVV10 can choose the wrong magnetic order, or give one to a crystal that really has none."], "caution": "Some of these results are doubtful; see the notes after them.", "values": {"electron_mass_mₑ": 18, "electron_masses_by_direction_mₑ": {"in the ab plane": 19, "along c": 16}, "electron_density_of_states_mass_mₑ": 7.0, "effective_density_of_conduction_states_at_300_K_per_cm3": 4.6e+20, "conduction_bottom_at": "zone-boundary point k = (0.5, 0, 0.5)", "distance_to_the_next_conduction_band_of_its_spin_eV": 0.0, "distance_to_the_conduction_bottom_of_the_other_spin_eV": 1.56, "hole_mass_mₑ": "over 50", "hole_masses_by_direction_mₑ": {"in the ab plane": "over 50", "along c": "over 50"}, "hole_density_of_states_mass_mₑ": 23, "effective_density_of_valence_states_at_300_K_per_cm3": 2.7e+21, "valence_top_at": "zone-boundary point k = (0.5, 0, 0.5)", "distance_to_the_next_valence_band_of_its_spin_eV": 0.19, "distance_to_the_valence_top_of_the_other_spin_eV": 1.59}, "structure": {"cell": {"a": 7.018, "c": 19.892}, "sites": [["La", "3a", 0, 0, 0], ["Pu", "3b", 0, 0, 0.5], ["Br", "18f", -0.0169, 0.3273, 0.5825]], "relaxed_in": "r²SCAN+rVV10", "starting_structure": "a calculated one from the Alexandria database"}, "ground_state": {"method": "r²SCAN+rVV10", "program": "dft", "energy_above_hull_meV_per_atom": 92, "magnetic_order": "ferromagnetic", "kind_of_order_is_decided_in_this_method": false}, "notes_on_the_results": {"notes": ["Holes, whose edge lies at the zone-boundary point k = (0.5, 0, 0.5): 2300 mₑ in the ab plane and 9900 along c, with a harmonic mean of 3100. Their density-of-states mass, that of one band with both spins which would hold as many carriers as all their valleys do, is 22.9 mₑ. At the edge's own wavevector, the next band of its spin lies 0.22 eV lower. Among the states within 0.1 eV of the edge, that vertical distance falls to about 0.19 eV. The other spin's edge lies about 1.59 eV lower.", "HSE06 puts the valence top at Γ, so the holes' masses may differ from these.", "The gap of these bands, 1.04 eV, is well under HSE06's, 3.31, so their edges may be other states than the real ones, or have other shapes.", "A check of the slopes at some points suggests that the interpolation makes the electrons about 10% too heavy.", "The remaining notes are on the crystal's structure and ground state.", "The ground state's moments on plutonium are the spins alone, without the orbital moments that spin–orbit coupling brings. The real moments on plutonium, and their order, may be quite different, or they may vanish.", "The magnetic order is undecided, since the lowest states are too close to rank with confidence.", "A distortion to a lower symmetry strains the crystal by up to 0.4%, which is averaged out in the structure that is given."], "on_the_method": {"known_error": "We have no test on magnets or on bands as narrow as its electrons' and holes', whose masses depend strongly on the functional, and whose real carriers often hop as small polarons."}}, "run_times": {"this_property": ["r²SCAN+rVV10 single point with band energies, 4 runs (8 atoms, 168 k-points, spin-polarised): from 4.5 min (bands at 171 k-points) to 4.8 min (bands at 106 k-points) on 16 vCPUs (Intel Xeon), summing to 19 min.", "BoltzTraP2, band interpolation and Boltzmann transport (8 atoms, 5 bands, 253 irreducible k-points): 3 s on 4 vCPUs (AMD EPYC).", "Together these used 5.0 vCPU-hours."]}}